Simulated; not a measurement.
{"subject": "Diffusion of one Ru adatom on two layers of pseudomorphic Nb on Ta(110)", "series": ["Adatoms on two layers of pseudomorphic Nb on Ta(110), in which the adatom changes", "Ru adatoms on Ta(110), with a pseudomorphic cap beneath them, in which the cap changes"], "substrate": "The cell has Nb₃₂Ta₄₈ and one adatom, in 11.41 × 11.41 Å at 109°, and is 24.8 Å high. It was cut from the bcc crystal (a = 3.294 Å in r²SCAN+rVV10), with close-packed rows along x, and its lowest 32 atoms are held. The added element's arrangement is a chosen model, begun on the sites that continue the metal's own stacking, and wasn't compared with others, such as mixed, clustered or misfitted ones. The clean slab was relaxed in each semilocal method, also from one random shake, which found nothing lower by over 0.02 eV. No other reconstruction was tried, whatever the real face does.", "method": {"r²SCAN+rVV10": "Plane-wave PAW in the DFT code, with a cutoff of 450 eV (the middle of a smooth one), 3 × 3 k-points centred on Γ, Gaussian smearing of 0.15 eV extrapolated to zero, and a dipole correction. Sites and saddles were run without spin, unless a test of each found a lower magnetic state. Each site and saddle is converged to 0.03 eV/Å on DFT's own forces, and each saddle's DFT curvature along its path is negative or nearly zero, unless a doubt says otherwise. Forces had an SCF tolerance of 1e-6 eV an atom, which is looser than the default. Each energy had the default, and the program's search for lower electronic states.", "PBEsol": "Converged in the same way at its own lattice constant (-0.4%), with a cutoff of 420 eV. Its points began at r²SCAN+rVV10's, and it had no search of its own for other sites or paths.", "RPBE": "Converged in the same way at its own lattice constant (+1.4%), with a cutoff of 420 eV. Its points began at r²SCAN+rVV10's, and it had no search of its own for other sites or paths.", "search": "The learned potential PET-MAD-S v1.6.0 and then PET-OMAD-S v1.0.0, corrected to this case's 12 r²SCAN+rVV10 points, proposed the structures. From 6 unlike places it found 1 site and traced 2 paths between sites, and 1 exchange with one surface atom, of which DFT followed the lowest if it came within about 0.6 eV of the hops. Every energy here is DFT's, but which sites a saddle joins, and the stability of each point in other directions, rest on that corrected potential. An exchange that DFT didn't follow can still end far below the adatom's lowest site.", "left_out": "The energies have no zero-point or thermal part, and no spin–orbit coupling. The cell is neutral, and the surface has no defects but those named."}, "known_errors": ["No measurement on a strained, capped, alloyed or partly covered metal was compared. Against 87 measured barriers on flat faces, mostly of metals, r²SCAN+rVV10's median error is 26% (0.08 eV), more often too high than too low, which misses our mark of 20%. Between cases that share an adatom or a substrate and differ by over 0.1 eV, it has the right order in 169 of 186 pairs, with a mean error of 47% of the mean difference. The measurements have errors too, and those of different laboratories sometimes differ severalfold. On the 67 that all three have, the median errors are 25% in r²SCAN+rVV10, 26% in PBEsol and 19% in RPBE.", "Against 26 measured adsorption energies of metal atoms, nearly all on metals, r²SCAN+rVV10's median error is 26% (0.53 eV; always guessing the measured median gives 15%), and it binds too strongly in 21. That misses our mark of 10%.", "A harder search from other starts, begun on another potential, was made for 24 random cases of this sort. It changed none of 31 barriers by over 0.03 eV, and 2 more had a value in only one of the searches. Rearranged structures are only met by chance, and it met one over 0.1 eV below the usual search's lowest in 1 of those cases. In one its lowest site was 1.6 eV (20%) higher.", "In 15 random cases on flat metals, two more layers with a finer k-mesh and more vacuum changed barriers by a mean of 0.01 eV (2% of their mean size) and at most 0.03 eV, and adsorption energies by a mean of 0.04 eV (1% or less of their mean size) and at most 0.14 eV. In 1 case the larger cell gave no barrier. In one more the two cells' lowest sites were unlike structures, 2.8 eV apart.", "In 11 random cases on flat metals, a wider cell changed barriers by a mean of 0.01 eV (3% of their mean size) and at most 0.07 eV, and adsorption energies by a mean of 0.04 eV (1% of their mean size) and at most 0.11 eV. In one more the two cells' lowest sites were unlike structures, 1.1 eV apart."], "meanings": "An adsorption energy is from the clean slab and the free atom, and is negative where the atom binds. A barrier for hopping is the highest saddle on the lowest route that was found from the adatom's lowest site to a copy of it, less that site's energy. A structure counts as rearranged, and not as a site, if an atom of the slab has left its place, or if the adatom lies over 2 Å below where it would touch the slab from above (by covalent radii).", "energies_eV": {"barrier for hopping, in the easiest direction": {"r²SCAN+rVV10": 0.459, "PBEsol": 0.491, "RPBE": 0.452}, "adsorption energy": {"r²SCAN+rVV10": -6.201, "PBEsol": -7.132, "RPBE": -5.786}}, "agreement_between_methods": ["The barrier for hopping spans 0.039 eV among these 3 methods, or 8% of their mean size.", "The adsorption energy spans 1.346 eV among these 3 methods, or 21% of their mean size.", "They agree on the sign of each energy that more than one of them gives."], "rates_per_second": {"about": "At 25, 100, 250 and 400 °C, for crossing one copy of that saddle from the site that its barrier counts from, by transition-state theory with no tunnelling or recrossing. Every method takes r²SCAN+rVV10's prefactors, which treat the adatom alone, on a held slab, as a quantum harmonic oscillator. The prefactors haven't been checked against measurements, and an error of 0.1 eV in a barrier changes a rate 49-fold at 25 °C and 5.6-fold at 400 °C.", "hopping, in the easiest direction": {"prefactor": "1.3e12, 1.3e12, 1.3e12, 1.3e12 (from vibrations of 1.2, 3.8 and 6.5 THz at the site, and 3.6 and 6.6 THz across the saddle)", "r²SCAN+rVV10": "2.2e4, 8.1e5, 4.8e7, 4.7e8", "PBEsol": "6.4e3, 3.0e5, 2.4e7, 2.7e8", "RPBE": "2.9e4, 1.0e6, 5.6e7, 5.3e8", "fastest_over_slowest": "4.6, 3.4, 2.4, 2"}}, "routes_in_r²SCAN+rVV10": {"barrier for hopping, in the easiest direction": "Routes of this height span the whole plane. On the corrected potential one of them has 1 move, of 2.9 Å, and advances by (-2.9, 0.0) Å."}, "sites_and_saddles_in_r²SCAN+rVV10": {"lowest site": {"place": "a long bridge (the lattice's own site)", "nearest_neighbours_A": "2 Nb at 2.38, 1 Nb at 2.84, 1 Nb at 2.85", "height_over_the_clean_slab's_outermost_atom_A": 1.69, "most_displaced_atom_of_the_slab": "Nb, by 0.10 Å", "adatom's_Bader_charge_e": -0.93, "adatom's_Hirshfeld_moment_muB": 0.0, "change_in_the_work_function_eV": -0.19, "atoms_around_the_adatom_A": "Ru 0.00 0.00 0.00; Nb 0.95 1.35 -1.72; Nb -0.95 -1.34 -1.72; Nb 1.92 -1.36 -1.59; Nb -1.93 1.36 -1.59; Nb 0.00 0.00 -3.98"}, "saddle of the hop": {"energy_over_the_lowest_site_eV": 0.459, "place": "a short bridge", "nearest_neighbours_A": "2 Nb at 2.34", "height_over_the_clean_slab's_outermost_atom_A": 1.74, "most_displaced_atom_of_the_slab": "Nb, by 0.17 Å", "adatom's_Bader_charge_e": -0.88, "adatom's_Hirshfeld_moment_muB": 0.0, "change_in_the_work_function_eV": -0.18, "adatom's_rough_share_of_the_motion_along_the_path": 0.92, "atoms_around_the_adatom_A": "Ru 0.00 0.00 0.00; Nb -0.56 1.43 -1.77; Nb 0.56 -1.43 -1.77; Nb 2.27 1.27 -1.64; Nb -2.27 -1.27 -1.64; Nb -3.43 1.40 -1.71; Nb 3.43 -1.40 -1.71"}}, "clean_surface": {"work_function_eV": {"r²SCAN+rVV10": 4.66, "PBEsol": 4.59, "RPBE": 4.33}, "top_layer's_d_band_centre_from_the_Fermi_level_eV": {"r²SCAN+rVV10": {"Nb": 0.97}}}, "free_atom": {"moment_muB": {"r²SCAN+rVV10": 4.0, "PBEsol": 4.0, "RPBE": 4.0}}, "run_times": ["r²SCAN+rVV10 relaxation of a bulk metal in the DFT code (1 atoms): 12 s on 8 vCPUs (AMD EPYC).", "r²SCAN+rVV10 relaxation of a clean slab (80 atoms): 1,027 s on 16 vCPUs (AMD EPYC).", "search for sites and paths on the learned potential PET-MAD-S v1.6.0 (81 atoms): 197 s on 8 vCPUs (AMD EPYC).", "r²SCAN+rVV10 single points that steer the search in the DFT code, 3 runs (81 atoms): 123 to 2,039 s each on 16 vCPUs (AMD EPYC, Intel Xeon).", "search for sites and paths on the learned potential PET-OMAD-S v1.0.0, corrected to the DFT points so far, 2 runs (81 atoms): 121 to 288 s each on 8 vCPUs (AMD EPYC, Intel Xeon).", "r²SCAN+rVV10 points that settle a minimum, and its search for lower states, in the DFT code (81 atoms): 2,081 s on 16 vCPUs (Intel Xeon 6975P-C).", "r²SCAN+rVV10 points that settle a saddle, and its search for lower states, in the DFT code (81 atoms): 2,319 s on 16 vCPUs (Intel Xeon 6975P-C).", "r²SCAN+rVV10 single point of a clean slab, with the search for lower states, in the DFT code (80 atoms): 1,069 s on 16 vCPUs (AMD EPYC 9R45).", "r²SCAN+rVV10 states of a free atom in the DFT code (1 atoms): 40 s on 8 vCPUs (AMD EPYC).", "r²SCAN+rVV10 single points for the adatom's vibrations in the DFT code, 2 runs (81 atoms): 502 to 896 s each on 16 vCPUs (AMD EPYC, AMD EPYC 9755).", "PBEsol relaxation of a bulk metal in the DFT code (1 atoms): 8 s on 8 vCPUs (AMD EPYC).", "PBEsol relaxation of a clean slab, 2 runs (80 atoms): 47 to 523 s each on 16 vCPUs (AMD EPYC).", "PBEsol single point of a clean slab, with the search for lower states, in the DFT code (80 atoms): 716 s on 16 vCPUs (AMD EPYC).", "PBEsol states of a free atom in the DFT code (1 atoms): 14 s on 8 vCPUs (AMD EPYC).", "PBEsol points that settle a minimum, and its search for lower states, in the DFT code (81 atoms): 624 s on 16 vCPUs (AMD EPYC).", "PBEsol points that settle a saddle, and its search for lower states, in the DFT code (81 atoms): 697 s on 16 vCPUs (AMD EPYC).", "RPBE relaxation of a bulk metal in the DFT code (1 atoms): 9 s on 8 vCPUs (AMD EPYC).", "RPBE relaxation of a clean slab, 2 runs (80 atoms): 53 to 563 s each on 16 vCPUs (AMD EPYC).", "RPBE single point of a clean slab, with the search for lower states, in the DFT code (80 atoms): 1,137 s on 16 vCPUs (AMD EPYC).", "RPBE states of a free atom in the DFT code (1 atoms): 16 s on 8 vCPUs (AMD EPYC).", "RPBE points that settle a minimum, and its search for lower states, in the DFT code (81 atoms): 972 s on 16 vCPUs (AMD EPYC).", "RPBE points that settle a saddle, and its search for lower states, in the DFT code (81 atoms): 1,164 s on 16 vCPUs (Intel Xeon 6975P-C)."]}